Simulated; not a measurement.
{"formula": "C20H28N2O10", "space_group": "P-1", "property": "Bader charges", "method": {"name": "r²SCAN+rVV10, with Bader's analysis of the density", "program": "our DFT code", "known_error": "In our tests on over 100 crystals, our DFT code's and VASP's mean charges of an element differed by 0.01 e in the median, and by about 0.3 e at most, in perchlorates, where our DFT code's match a calculation with all the electrons."}, "notes": ["Sites are numbered by element in the order of the structure's list, and are given only where an element's atoms differ by 0.05 e or more.", "A Bader charge is not an oxidation state: in a salt it's usually smaller, and in an alloy it also counts how the atoms share the space.", "Our own script averages the atoms' charges, and gives any maximum of the density on a bond between two like atoms of a non-metal or metalloid to those atoms.", "The remaining notes are on the crystal's structure and ground state.", "In a crystal of molecules, the gap in r²SCAN+rVV10 was typically 35 to 45% narrower than by G₀W₀ in our tests."], "structure": {"cell": {"a": 5.193, "b": 9.463, "c": 11.692, "alpha": 115.98, "beta": 93.26, "gamma": 99.71}, "sites": [["C", "2i", 0.0537, 0.1247, 0.2887], ["C", "2i", 0.0537, 0.9918, 0.5582], ["C", "2i", 0.0672, 0.7939, 0.0094], ["C", "2i", 0.0826, 0.7357, 0.107], ["C", "2i", 0.0975, 0.6029, 0.2782], ["C", "2i", 0.1352, 0.4337, 0.8052], ["C", "2i", 0.1403, 0.3671, 0.8893], ["C", "2i", 0.143, 0.1212, 0.4118], ["C", "2i", 0.3129, 0.7742, 0.1925], ["C", "2i", 0.3193, 0.709, 0.2776], ["H", "2i", 0.063, 0.5173, 0.6349], ["H", "2i", 0.1034, 0.1099, 0.6427], ["H", "2i", 0.1772, 0.2456, 0.4885], ["H", "2i", 0.1869, 0.1874, 0.159], ["H", "2i", 0.2373, 0.9482, 0.542], ["H", "2i", 0.2756, 0.8816, 0.9046], ["H", "2i", 0.3087, 0.5146, 0.8042], ["H", "2i", 0.3175, 0.3966, 0.9559], ["H", "2i", 0.3358, 0.0883, 0.4049], ["H", "2i", 0.3088, 0.5768, 0.5151], ["H", "2i", 0.464, 0.6679, 0.6553], ["H", "2i", 0.4677, 0.831, 1.003], ["H", "2i", 0.4866, 0.8586, 0.1956], ["H", "2i", 0.4957, 0.7383, 0.3446], ["O", "2i", 0.1158, 0.5393, 0.3602], ["O", "2i", 0.1549, 0.2072, 0.0407], ["O", "2i", 0.1756, 0.9199, 0.7637], ["O", "2i", 0.2497, 0.1824, 0.2428], ["O", "2i", 0.3284, 0.5741, 0.5973], ["N", "2i", 0.2898, 0.8445, 0.9742]], "relaxed_in": "r²SCAN+rVV10", "starting_structure": "a measured one from the Crystallography Open Database"}, "values": {"mean_charges_e": {"C": 0.36, "H": 0.28, "O": -1.25, "N": -1.33}, "charges_of_unlike_sites_e": {"C1": 1.66, "C2": 0.04, "C3": 1.49, "C4": -0.02, "C5": 0.56, "C6": -0.03, "C7": -0.02, "C8": 0.0, "C9": -0.05, "C10": -0.02, "H1": 0.66, "H2": 0.02, "H3": 0.05, "H4": 0.66, "H5": 0.0, "H6": 0.5, "H7": 0.07, "H8": 0.07, "H9": 0.04, "H10": 0.63, "H11": 0.64, "H12": 0.48, "H13": 0.1, "H14": 0.06}, "mean_basin_volumes_Å3": {"C": 8.7, "H": 4.5, "O": 17.1, "N": 16.0}}, "ground_state": {"method": "r²SCAN+rVV10", "program": "our DFT code", "energy_above_hull_meV_per_atom": 122, "magnetic_order": "none"}, "notes_on_the_results": {"notes": ["The remaining notes are on the crystal's structure and ground state.", "Its volume ends 7% smaller and its cell's b ends 6% shorter than in the measured structure from which it began. The calculation leaves out thermal and zero-point expansion."]}, "run_times": {"this_property": ["Our DFT code, r²SCAN+rVV10 single point with Bader charges (60 atoms, 84 k-points): 36 s on 16 vCPUs (AMD EPYC)."]}}